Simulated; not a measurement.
{"material": "amorphous Al₂O₃ on Si₃Ge", "family": "amorphous insulators on silicon, germanium and other cubic channels", "design": {"channel": "Si3Ge", "host": "Al", "guest": null, "share": 0.2, "nitrogen": 0}, "what": "one periodic stack of amorphous Al₂O₃ and Si₃Ge(001), with two interfaces", "formula": "Al56Ge24O100Si64", "method": "A stack is periodic, with two abrupt interfaces on Si₃Ge(001), and has no native oxide, interlayer, hydrogen or fixed charge. The insulator has just enough extra anions to take the electrons of the faces' cut bonds. The channel is an unstrained, ordered cell of eight atoms, and not a random alloy. The insulator was melted and quenched between the faces by the learned potential PET-MAD, with every mass set to 25 u, under restraints that keep the channel whole, its back bonds free of anions, the anions apart and the film unpolarised. Then r²SCAN relaxed it for up to about eight steps at one k-point, with the channel's inner planes held, and lined up the two sides by the potentials at their atoms. The insulator's edges are medians over 6 cells of the glass alone, which PET-MAD quenched and r²SCAN relaxed. They are from PBE0 with 1/ε∞ of exact exchange, in one snapshot of PET-MAD's zero-point and 300 K vibrations. The channel's edges are HSE06's at r²SCAN's lattice, with the valence edge raised as spin–orbit coupling raises r²SCAN's. The code is our DFT code, but for the channel's lattice and spin–orbit shift and the glass's ε∞, which are VASP's.", "check_against_measurements": {"summary": "This method failed its check, against internal photoemission from one group on 12 channels and photoemission from seven groups on silicon. Between channels, a change in the insulator's conduction edge over the channel's valence edge was 0.68 eV off (root mean square), where 0.5 was allowed and predicting no change gives 0.70. A change of insulator was 0.69 eV off for electrons, against 0.64, and 0.87 for holes, against 0.92. Without silica, both were about twice as far off as predicting no change. Against internal photoemission, the conduction edges of insulators other than silica lay 0.5 eV too low on silicon, on average, and 0.5 eV too high on germanium. Barriers for holes were 0.7 eV too high on average, and Al₂O₃'s and HfO₂'s on silicon 0.9 to 2.3 eV too high. Nine of the alloy channels weren't compared, SiGe among them. The channel's gap, which the barrier for electrons subtracts, is unchecked, as are the density, the permittivity and the bonds.", "properties": {}}, "caveats": ["The potential feels no long-range field, and it sets where the ions near the interface end up, and so the interface's dipole. Melting eight pairs again in r²SCAN moved their mean barriers by up to 0.7 eV, and the standard errors leave that out.", "A stack has a gap if r²SCAN gives it over 0.3 eV at its one k-point. The others are averaged in, and the mean is unsound if they are the majority.", "By our own rule, a cell is partly crystallised if its cations' strongest Bragg peak is over half a perfect crystal's. Glassy ones have 0.15 to 0.4 of it, and some lie between.", "The hybrid's gaps of these glasses can miss those of real films by about 2 eV either way. Silica's is 9.9 eV against a measured 8.9 (Afanas'ev and Stesmans, 2000)."], "against_photoemission": "This very pair wasn't compared. In the check's Al₂O₃ on Si, the insulator's conduction edge over the channel's valence edge is 1.37 eV below the median of 4 series of measurements (whose values span 0.6 eV), and the barrier for holes is 1.87 eV above the median of 6 series of measurements (whose values span 1.0 eV). This design may miss by another amount.", "this_stack": {"electron_barrier_ev": null, "hole_barrier_ev": null, "r2scan_gap_at_one_k_point_ev": 0.766}, "mean_of_all_stacks": {"electron_barrier_ev": null, "hole_barrier_ev": null, "percent_with_a_gap": 90.0}, "partly_crystallised": false, "strongest_bragg_peak_of_the_cations": 0.236, "mean_atom_of_the_channel_faces": {"bonds_to_insulator_anions": 2.0, "bonds_to_insulator_cations": 0.125, "bonds_along_the_face": 0.0, "share_with_under_four_bonds": 0.062}, "largest_force_left_ev_angstrom": 0.06, "quench_ps": 13.8, "structure_from_learned_potential": {"lattice_angstrom": [[10.99, 0.0, 0.0], [0.0, 10.99, 0.0], [0.0, 0.0, 32.517]], "sites_fractional": [["Si", 0.0277, 0.0399, 0.4261], ["Si", 0.2428, 0.2311, 0.4268], ["Si", 0.9766, 0.483, 0.4286], ["Si", 0.2917, 0.7555, 0.4298], ["Si", 0.4804, 0.973, 0.4208], ["Si", 0.7661, 0.2688, 0.4151], ["Si", 0.5352, 0.5278, 0.4217], ["Si", 0.735, 0.7356, 0.423], ["Ge", 0.1248, 0.3736, 0.3863], ["Si", 0.3735, 0.1211, 0.3816], ["Ge", 0.1284, 0.867, 0.3905], ["Si", 0.3867, 0.6287, 0.3808], ["Ge", 0.6227, 0.379, 0.3773], ["Si", 0.8871, 0.13, 0.3792], ["Ge", 0.6231, 0.8683, 0.3795], ["Si", 0.8795, 0.6262, 0.3833], ["Si", 0.0058, 0.256, 0.3377], ["Ge", 0.245, 0.9951, 0.34], ["Si", 0.0033, 0.7518, 0.3414], ["Ge", 0.2511, 0.5014, 0.3409], ["Si", 0.496, 0.2461, 0.3384], ["Ge", 0.7525, 0.0013, 0.3391], ["Si", 0.5005, 0.749, 0.336], ["Ge", 0.7566, 0.5053, 0.3372], ["Si", 0.1236, 0.1264, 0.2957], ["Si", 0.3764, 0.3736, 0.2957], ["Si", 0.1236, 0.6264, 0.2957], ["Si", 0.3764, 0.8736, 0.2957], ["Si", 0.6236, 0.1264, 0.2957], ["Si", 0.8764, 0.3736, 0.2957], ["Si", 0.6236, 0.6264, 0.2957], ["Si", 0.8764, 0.8736, 0.2957], ["Si", 0.9986, 0.0014, 0.2544], ["Si", 0.2514, 0.2486, 0.2544], ["Si", 0.9986, 0.5014, 0.2544], ["Si", 0.2514, 0.7486, 0.2544], ["Si", 0.4986, 0.0014, 0.2544], ["Si", 0.7514, 0.2486, 0.2544], ["Si", 0.4986, 0.5014, 0.2544], ["Si", 0.7514, 0.7486, 0.2544], ["Ge", 0.1236, 0.3736, 0.2122], ["Si", 0.3764, 0.1264, 0.2122], ["Ge", 0.1236, 0.8736, 0.2122], ["Si", 0.3764, 0.6264, 0.2122], ["Ge", 0.6236, 0.3736, 0.2122], ["Si", 0.8764, 0.1264, 0.2122], ["Ge", 0.6236, 0.8736, 0.2122], ["Si", 0.8764, 0.6264, 0.2122], ["Si", 0.9986, 0.2486, 0.169], ["Ge", 0.2514, 0.0014, 0.169], ["Si", 0.9986, 0.7486, 0.169], ["Ge", 0.2514, 0.5014, 0.169], ["Si", 0.4986, 0.2486, 0.169], ["Ge", 0.7514, 0.0014, 0.169], ["Si", 0.4986, 0.7486, 0.169], ["Ge", 0.7514, 0.5014, 0.169], ["Si", 0.1236, 0.1264, 0.1267], ["Si", 0.3764, 0.3736, 0.1267], ["Si", 0.1236, 0.6264, 0.1267], ["Si", 0.3764, 0.8736, 0.1267], ["Si", 0.6236, 0.1264, 0.1267], ["Si", 0.8764, 0.3736, 0.1267], ["Si", 0.6236, 0.6264, 0.1267], ["Si", 0.8764, 0.8736, 0.1267], ["Si", 0.0003, 0.0013, 0.0859], ["Si", 0.2507, 0.2515, 0.0846], ["Si", 0.9981, 0.5013, 0.0866], ["Si", 0.2625, 0.7443, 0.0837], ["Si", 0.4987, 0.0015, 0.0863], ["Si", 0.7501, 0.2507, 0.0853], ["Si", 0.4941, 0.5066, 0.0831], ["Si", 0.7494, 0.7517, 0.0854], ["Ge", 0.1262, 0.3818, 0.0436], ["Si", 0.3859, 0.135, 0.0433], ["Ge", 0.1243, 0.8674, 0.0456], ["Si", 0.3948, 0.6392, 0.0344], ["Ge", 0.6145, 0.3725, 0.0435], ["Si", 0.8902, 0.1372, 0.0442], ["Ge", 0.6025, 0.8575, 0.0438], ["Si", 0.8758, 0.626, 0.0448], ["Si", 0.985, 0.2847, 0.9993], ["Ge", 0.2601, 0.9977, 0.0072], ["Si", 0.0162, 0.7287, 0.0034], ["Ge", 0.2335, 0.5263, 0.9983], ["Si", 0.5116, 0.2445, 0.9951], ["Ge", 0.7326, 0.0163, 0.0154], ["Si", 0.5213, 0.7485, 0.9743], ["Ge", 0.7582, 0.4847, 0.0026], ["Al", 0.2646, 0.6265, 0.7937], ["O", 0.4257, 0.9403, 0.6064], ["O", 0.3588, 0.2348, 0.5819], ["Al", 0.9889, 0.0498, 0.6119], ["O", 0.4968, 0.6515, 0.9352], ["O", 0.8586, 0.5998, 0.762], ["O", 0.2458, 0.6993, 0.6267], ["Al", 0.4242, 0.3552, 0.494], ["O", 0.8208, 0.06, 0.6112], ["O", 0.1737, 0.1558, 0.8146], ["O", 0.0706, 0.0931, 0.6604], ["Al", 0.7348, 0.4113, 0.5755], ["O", 0.5459, 0.0023, 0.8323], ["Al", 0.918, 0.0934, 0.5222], ["O", 0.7209, 0.4539, 0.7132], ["Al", 0.4112, 0.2141, 0.7201], ["O", 0.6763, 0.9676, 0.7629], ["Al", 0.8956, 0.0627, 0.8726], ["Al", 0.2779, 0.891, 0.7608], ["O", 0.907, 0.925, 0.5377], ["Al", 0.4513, 0.6441, 0.8799], ["Al", 0.95, 0.1391, 0.6965], ["O", 0.4093, 0.6791, 0.6804], ["Al", 0.9122, 0.6758, 0.6573], ["Al", 0.9393, 0.8097, 0.5733], ["Al", 0.1337, 0.8084, 0.6417], ["O", 0.5205, 0.8833, 0.674], ["Al", 0.8972, 0.8588, 0.709], ["O", 0.448, 0.8735, 0.9671], ["O", 0.5845, 0.452, 0.7953], ["O", 0.0497, 0.7845, 0.481], ["O", 0.4126, 0.4671, 0.8804], ["O", 0.8505, 0.2448, 0.6725], ["Al", 0.1725, 0.5735, 0.5932], ["O", 0.2063, 0.0233, 0.7344], ["O", 0.5094, 0.3342, 0.7207], ["Al", 0.696, 0.0153, 0.5705], ["O", 0.7427, 0.1117, 0.8896], ["Al", 0.9189, 0.8643, 0.4854], ["O", 0.3056, 0.0238, 0.8798], ["O", 0.927, 0.3606, 0.8045], ["Al", 0.9112, 0.7155, 0.7903], ["Al", 0.7245, 0.1726, 0.6378], ["O", 0.5043, 0.1114, 0.7486], ["O", 0.2598, 0.464, 0.9504], ["O", 0.8979, 0.907, 0.8904], ["O", 0.8665, 0.0776, 0.8155], ["Al", 0.7892, 0.3964, 0.6669], ["Al", 0.3025, 0.3783, 0.5751], ["O", 0.8582, 0.3808, 0.44], ["Al", 0.1624, 0.1598, 0.7635], ["O", 0.1554, 0.5009, 0.792], ["Al", 0.0657, 0.6474, 0.5051], ["O", 0.7905, 0.8056, 0.4624], ["Al", 0.8876, 0.2237, 0.7849], ["O", 0.8579, 0.0116, 0.7033], ["O", 0.5125, 0.233, 0.5161], ["O", 0.946, 0.6691, 0.5455], ["Al", 0.507, 0.9785, 0.7784], ["O", 0.2736, 0.6652, 0.4689], ["O", 0.7283, 0.57, 0.5826], ["Al", 0.3374, 0.6303, 0.5182], ["Al", 0.6638, 0.1005, 0.7309], ["O", 0.259, 0.0087, 0.9551], ["O", 0.6083, 0.5762, 0.8715], ["O", 0.2079, 0.4982, 0.6965], ["Al", 0.7439, 0.6109, 0.7276], ["O", 0.6704, 0.7523, 0.9631], ["Al", 0.196, 0.1349, 0.8662], ["Al", 0.3452, 0.3695, 0.9191], ["Al", 0.4986, 0.8587, 0.5625], ["O", 0.4269, 0.7503, 0.5329], ["O", 0.3045, 0.2849, 0.4676], ["O", 0.594, 0.1144, 0.6039], ["O", 0.0147, 0.7876, 0.679], ["O", 0.0056, 0.1849, 0.7456], ["O", 0.5252, 0.0512, 0.9115], ["O", 0.9507, 0.0213, 0.4708], ["O", 0.6382, 0.6279, 0.4363], ["O", 0.0182, 0.5239, 0.4742], ["O", 0.4499, 0.2935, 0.9538], ["Al", 0.5028, 0.0301, 0.6493], ["O", 0.7066, 0.4988, 0.9525], ["Al", 0.6359, 0.3632, 0.7503], ["O", 0.6312, 0.1105, 0.6779], ["O", 0.3838, 0.8714, 0.4393], ["O", 0.7523, 0.0995, 0.5278], ["O", 0.4931, 0.4581, 0.462], ["O", 0.8044, 0.8068, 0.8218], ["O", 0.9257, 0.8562, 0.7618], ["Al", 0.6769, 0.7172, 0.5961], ["O", 0.1352, 0.1336, 0.4403], ["O", 0.2043, 0.7611, 0.776], ["O", 0.6276, 0.1457, 0.984], ["Al", 0.0132, 0.3093, 0.5572], ["O", 0.3466, 0.9715, 0.8002], ["O", 0.4139, 0.8159, 0.8831], ["O", 0.5932, 0.6618, 0.743], ["O", 0.0448, 0.8955, 0.6048], ["O", 0.9759, 0.6504, 0.8353], ["O", 0.0339, 0.6269, 0.6167], ["O", 0.7644, 0.976, 0.9602], ["O", 0.8664, 0.3669, 0.9943], ["Al", 0.2264, 0.0424, 0.6795], ["O", 0.9018, 0.4118, 0.5768], ["Al", 0.8847, 0.7591, 0.8661], ["O", 0.7043, 0.334, 0.6231], ["O", 0.8022, 0.7017, 0.9063], ["Al", 0.5907, 0.1235, 0.8649], ["Al", 0.8096, 0.3268, 0.4911], ["Al", 0.4061, 0.8003, 0.6385], ["Al", 0.8147, 0.8296, 0.9416], ["Al", 0.3017, 0.5725, 0.6626], ["O", 0.2355, 0.2655, 0.8967], ["O", 0.2996, 0.4871, 0.6157], ["Al", 0.8974, 0.5713, 0.5885], ["O", 0.709, 0.3794, 0.5258], ["O", 0.3721, 0.1177, 0.6756], ["O", 0.6696, 0.8574, 0.569], ["O", 0.7977, 0.7322, 0.695], ["O", 0.2647, 0.2728, 0.741], ["Al", 0.5527, 0.429, 0.8527], ["O", 0.9418, 0.2568, 0.5102], ["Al", 0.4987, 0.5815, 0.7805], ["O", 0.1181, 0.638, 0.985], ["O", 0.3601, 0.5392, 0.7585], ["O", 0.8614, 0.5267, 0.6506], ["O", 0.012, 0.1452, 0.5693], ["Al", 0.8113, 0.9399, 0.7915], ["O", 0.0321, 0.1459, 0.8823], ["O", 0.5606, 0.0371, 0.4551], ["O", 0.3677, 0.4617, 0.5318], ["O", 0.1874, 0.6289, 0.5425], ["Al", 0.2392, 0.4394, 0.7443], ["O", 0.9428, 0.807, 0.9707], ["O", 0.0411, 0.2573, 0.9556], ["Al", 0.6168, 0.122, 0.4946], ["O", 0.7374, 0.229, 0.7569], ["Al", 0.4741, 0.149, 0.5624], ["O", 0.5706, 0.2739, 0.8559], ["Al", 0.6678, 0.6196, 0.9221], ["Al", 0.6642, 0.0758, 0.9363], ["Al", 0.3986, 0.9361, 0.8482], ["O", 0.0429, 0.4249, 0.877], ["Al", 0.0743, 0.2981, 0.9052], ["O", 0.8379, 0.748, 0.6127], ["Al", 0.5057, 0.7671, 0.7112], ["O", 0.5235, 0.7275, 0.6081], ["Al", 0.3855, 0.9565, 0.925], ["O", 0.7197, 0.2213, 0.4613], ["O", 0.2514, 0.8959, 0.6629], ["Al", 0.0192, 0.4729, 0.8274], ["O", 0.535, 0.0146, 0.5383], ["O", 0.4365, 0.853, 0.7491], ["O", 0.4094, 0.6464, 0.823], ["O", 0.1414, 0.3953, 0.5696]]}, "structure_after_r2scan": {"lattice_angstrom": [[10.99, 0.0, 0.0], [0.0, 10.99, 0.0], [0.0, 0.0, 32.517]], "sites_fractional": [["Si", 0.0208, 0.0378, 0.4257], ["Si", 0.2358, 0.2277, 0.4251], ["Si", 0.9695, 0.4801, 0.4262], ["Si", 0.287, 0.7547, 0.428], ["Si", 0.4738, 0.9716, 0.4194], ["Si", 0.7622, 0.265, 0.4124], ["Si", 0.5289, 0.5246, 0.4207], ["Si", 0.7274, 0.7312, 0.4208], ["Ge", 0.1217, 0.3735, 0.3858], ["Si", 0.3693, 0.1204, 0.381], ["Ge", 0.122, 0.865, 0.391], ["Si", 0.3835, 0.6284, 0.38], ["Ge", 0.6169, 0.3762, 0.3768], ["Si", 0.8847, 0.1271, 0.3781], ["Ge", 0.6182, 0.8682, 0.3789], ["Si", 0.8753, 0.6257, 0.3825], ["Si", 0.0045, 0.2547, 0.3371], ["Ge", 0.2421, 0.9932, 0.3397], ["Si", 0.001, 0.7501, 0.3407], ["Ge", 0.2499, 0.5007, 0.34], ["Si", 0.4927, 0.2434, 0.3375], ["Ge", 0.7499, 0.999, 0.3383], ["Si", 0.4987, 0.7475, 0.3352], ["Ge", 0.7537, 0.5026, 0.3368], ["Si", 0.1236, 0.1264, 0.2957], ["Si", 0.3764, 0.3736, 0.2957], ["Si", 0.1236, 0.6264, 0.2957], ["Si", 0.3764, 0.8736, 0.2957], ["Si", 0.6236, 0.1264, 0.2957], ["Si", 0.8764, 0.3736, 0.2957], ["Si", 0.6236, 0.6264, 0.2957], ["Si", 0.8764, 0.8736, 0.2957], ["Si", 0.9986, 0.0014, 0.2544], ["Si", 0.2514, 0.2486, 0.2544], ["Si", 0.9986, 0.5014, 0.2544], ["Si", 0.2514, 0.7486, 0.2544], ["Si", 0.4986, 0.0014, 0.2544], ["Si", 0.7514, 0.2486, 0.2544], ["Si", 0.4986, 0.5014, 0.2544], ["Si", 0.7514, 0.7486, 0.2544], ["Ge", 0.1236, 0.3736, 0.2122], ["Si", 0.3764, 0.1264, 0.2122], ["Ge", 0.1236, 0.8736, 0.2122], ["Si", 0.3764, 0.6264, 0.2122], ["Ge", 0.6236, 0.3736, 0.2122], ["Si", 0.8764, 0.1264, 0.2122], ["Ge", 0.6236, 0.8736, 0.2122], ["Si", 0.8764, 0.6264, 0.2122], ["Si", 0.9986, 0.2486, 0.169], ["Ge", 0.2514, 0.0014, 0.169], ["Si", 0.9986, 0.7486, 0.169], ["Ge", 0.2514, 0.5014, 0.169], ["Si", 0.4986, 0.2486, 0.169], ["Ge", 0.7514, 0.0014, 0.169], ["Si", 0.4986, 0.7486, 0.169], ["Ge", 0.7514, 0.5014, 0.169], ["Si", 0.1236, 0.1264, 0.1267], ["Si", 0.3764, 0.3736, 0.1267], ["Si", 0.1236, 0.6264, 0.1267], ["Si", 0.3764, 0.8736, 0.1267], ["Si", 0.6236, 0.1264, 0.1267], ["Si", 0.8764, 0.3736, 0.1267], ["Si", 0.6236, 0.6264, 0.1267], ["Si", 0.8764, 0.8736, 0.1267], ["Si", 0.9987, 0.0006, 0.0855], ["Si", 0.25, 0.2527, 0.0855], ["Si", 0.9985, 0.4984, 0.0864], ["Si", 0.2592, 0.747, 0.0818], ["Si", 0.501, 0.0016, 0.0887], ["Si", 0.7493, 0.2495, 0.0848], ["Si", 0.4947, 0.5055, 0.0818], ["Si", 0.7472, 0.753, 0.0854], ["Ge", 0.1217, 0.3733, 0.0429], ["Si", 0.3885, 0.1345, 0.0466], ["Ge", 0.1127, 0.8634, 0.0423], ["Si", 0.3875, 0.6341, 0.0319], ["Ge", 0.6144, 0.3695, 0.0415], ["Si", 0.8824, 0.1298, 0.0426], ["Ge", 0.5888, 0.8522, 0.0448], ["Si", 0.8707, 0.6207, 0.0455], ["Si", 0.9807, 0.2749, 0.999], ["Ge", 0.2532, 0.0052, 0.0128], ["Si", 0.0079, 0.7147, 0.0014], ["Ge", 0.2271, 0.5148, 0.997], ["Si", 0.5098, 0.234, 0.9955], ["Ge", 0.7204, 0.0062, 0.0174], ["Si", 0.4905, 0.7213, 0.9699], ["Ge", 0.7593, 0.48, 0.0004], ["Al", 0.2416, 0.5941, 0.7904], ["O", 0.4054, 0.9166, 0.6055], ["O", 0.3394, 0.2247, 0.5781], ["Al", 0.9633, 0.0338, 0.6115], ["O", 0.4874, 0.6252, 0.9296], ["O", 0.8262, 0.5747, 0.7598], ["O", 0.2198, 0.6823, 0.6246], ["Al", 0.4138, 0.3536, 0.4926], ["O", 0.7958, 0.0407, 0.6096], ["O", 0.1617, 0.1281, 0.8144], ["O", 0.0415, 0.0709, 0.661], ["Al", 0.7148, 0.397, 0.5726], ["O", 0.5303, 0.9775, 0.8331], ["Al", 0.8992, 0.0848, 0.5216], ["O", 0.6967, 0.4288, 0.7095], ["Al", 0.389, 0.1875, 0.719], ["O", 0.6541, 0.9405, 0.7629], ["Al", 0.8925, 0.0412, 0.8684], ["Al", 0.2588, 0.8665, 0.7634], ["O", 0.8836, 0.9153, 0.5358], ["Al", 0.4371, 0.6075, 0.8732], ["Al", 0.922, 0.1196, 0.6967], ["O", 0.3713, 0.6621, 0.6813], ["Al", 0.8835, 0.6612, 0.6559], ["Al", 0.9108, 0.7981, 0.5714], ["Al", 0.1048, 0.7897, 0.6397], ["O", 0.4909, 0.8616, 0.6738], ["Al", 0.8666, 0.8392, 0.7094], ["O", 0.4254, 0.8485, 0.9583], ["O", 0.5628, 0.4183, 0.7905], ["O", 0.0345, 0.7762, 0.4807], ["O", 0.4042, 0.4336, 0.8783], ["O", 0.8265, 0.2244, 0.67], ["Al", 0.1491, 0.5593, 0.5912], ["O", 0.1856, 0.997, 0.7351], ["O", 0.4864, 0.3076, 0.717], ["Al", 0.6726, 0.0009, 0.5683], ["O", 0.7389, 0.083, 0.8887], ["Al", 0.9062, 0.8599, 0.4835], ["O", 0.2958, 0.9958, 0.8827], ["O", 0.9004, 0.3376, 0.8037], ["Al", 0.8738, 0.6871, 0.7903], ["Al", 0.6985, 0.1539, 0.6357], ["O", 0.4853, 0.0845, 0.7467], ["O", 0.253, 0.4487, 0.9491], ["O", 0.9184, 0.8881, 0.8751], ["O", 0.8449, 0.058, 0.8128], ["Al", 0.7677, 0.3771, 0.6636], ["Al", 0.2824, 0.3683, 0.573], ["O", 0.8524, 0.3766, 0.4371], ["Al", 0.1406, 0.1339, 0.7636], ["O", 0.1272, 0.4735, 0.7887], ["Al", 0.043, 0.6391, 0.5049], ["O", 0.7785, 0.8037, 0.4603], ["Al", 0.8621, 0.2015, 0.7832], ["O", 0.8243, 0.9945, 0.7051], ["O", 0.5025, 0.2304, 0.5146], ["O", 0.923, 0.6579, 0.544], ["Al", 0.4869, 0.9561, 0.7792], ["O", 0.2671, 0.6632, 0.4667], ["O", 0.7052, 0.555, 0.5793], ["Al", 0.3165, 0.6212, 0.5168], ["Al", 0.6486, 0.0665, 0.7277], ["O", 0.2668, 0.0404, 0.9616], ["O", 0.5981, 0.5421, 0.8666], ["O", 0.1717, 0.4721, 0.6927], ["Al", 0.7148, 0.5862, 0.7243], ["O", 0.6411, 0.7238, 0.972], ["Al", 0.1862, 0.1106, 0.8662], ["Al", 0.3361, 0.3476, 0.9193], ["Al", 0.4719, 0.8586, 0.5582], ["O", 0.4044, 0.7382, 0.5348], ["O", 0.2978, 0.2802, 0.466], ["O", 0.5713, 0.1016, 0.6011], ["O", 0.9841, 0.7743, 0.6772], ["O", 0.9837, 0.1615, 0.7452], ["O", 0.5203, 0.0426, 0.9127], ["O", 0.943, 0.0165, 0.4704], ["O", 0.6331, 0.6231, 0.4351], ["O", 0.0037, 0.5159, 0.4731], ["O", 0.445, 0.278, 0.9539], ["Al", 0.4753, 0.0068, 0.6488], ["O", 0.7119, 0.488, 0.9492], ["Al", 0.6152, 0.3323, 0.7458], ["O", 0.6071, 0.0846, 0.6751], ["O", 0.3771, 0.8713, 0.4387], ["O", 0.7329, 0.0907, 0.5269], ["O", 0.4826, 0.4584, 0.4613], ["O", 0.7703, 0.7786, 0.8213], ["O", 0.8969, 0.8291, 0.7619], ["Al", 0.6477, 0.6987, 0.5949], ["O", 0.1298, 0.1293, 0.4395], ["O", 0.1865, 0.7338, 0.776], ["O", 0.6255, 0.1348, 0.9832], ["Al", 0.9939, 0.2975, 0.5572], ["O", 0.3289, 0.9477, 0.8026], ["O", 0.4044, 0.7643, 0.8709], ["O", 0.5623, 0.6306, 0.7387], ["O", 0.0168, 0.8801, 0.6031], ["O", 0.9413, 0.6217, 0.8349], ["O", 0.0099, 0.6129, 0.6152], ["O", 0.7484, 0.9493, 0.9614], ["O", 0.8724, 0.3687, 0.9915], ["Al", 0.2001, 0.0189, 0.6801], ["O", 0.8817, 0.3998, 0.5755], ["Al", 0.8618, 0.7447, 0.8656], ["O", 0.6842, 0.3155, 0.6195], ["O", 0.7605, 0.7085, 0.9054], ["Al", 0.5866, 0.0968, 0.8638], ["Al", 0.8041, 0.3249, 0.4884], ["Al", 0.3828, 0.7754, 0.637], ["Al", 0.7743, 0.792, 0.9521], ["Al", 0.2704, 0.5531, 0.662], ["O", 0.2278, 0.2425, 0.8961], ["O", 0.2767, 0.4725, 0.6143], ["Al", 0.8724, 0.5599, 0.5871], ["O", 0.6974, 0.3716, 0.5218], ["O", 0.3458, 0.0939, 0.6745], ["O", 0.6378, 0.8429, 0.5689], ["O", 0.7692, 0.7129, 0.6937], ["O", 0.2388, 0.2463, 0.7387], ["Al", 0.5403, 0.3972, 0.8482], ["O", 0.9287, 0.2472, 0.5092], ["Al", 0.4704, 0.5405, 0.7741], ["O", 0.1122, 0.6273, 0.983], ["O", 0.3294, 0.5079, 0.752], ["O", 0.8352, 0.5114, 0.6484], ["O", 0.988, 0.134, 0.5698], ["Al", 0.787, 0.9146, 0.7929], ["O", 0.0238, 0.1274, 0.8817], ["O", 0.5531, 0.0357, 0.4541], ["O", 0.3498, 0.4546, 0.5306], ["O", 0.1665, 0.6178, 0.5405], ["Al", 0.2053, 0.4115, 0.7403], ["O", 0.9225, 0.7738, 0.9669], ["O", 0.0377, 0.2413, 0.9557], ["Al", 0.6094, 0.1266, 0.4914], ["O", 0.7175, 0.2013, 0.7528], ["Al", 0.4593, 0.1442, 0.5597], ["O", 0.5694, 0.2452, 0.852], ["Al", 0.6481, 0.5918, 0.9167], ["Al", 0.6632, 0.0593, 0.9363], ["Al", 0.3849, 0.9029, 0.8499], ["O", 0.0298, 0.4004, 0.8749], ["Al", 0.0659, 0.2776, 0.9045], ["O", 0.8112, 0.7312, 0.6103], ["Al", 0.4757, 0.7447, 0.7106], ["O", 0.5037, 0.6917, 0.6136], ["Al", 0.3773, 0.9768, 0.9305], ["O", 0.7159, 0.2168, 0.4587], ["O", 0.2221, 0.8778, 0.6599], ["Al", 0.9937, 0.4497, 0.8263], ["O", 0.5101, 0.0063, 0.5362], ["O", 0.4158, 0.8307, 0.75], ["O", 0.387, 0.5932, 0.8179], ["O", 0.1209, 0.3863, 0.5676]]}, "definitions": "The barrier for holes is the channel's valence edge less the insulator's, and that for electrons is the insulator's conduction edge less the channel's. By our own rule, the glass's valence edge passes over one filled level for every 20 anions, which in oxides usually puts it 0.2 to 0.7 eV under the highest, and with nitrogen can put it further. Its conduction edge passes over up to as many empty levels that are spread over fewer than ten atoms.", "notes_on_the_results": {"why_null": "On silicon, melts by this potential put the conduction edges of Al₂O₃, AlN and ZrO₂ 0.9 to 1.7 eV below those from internal photoemission. Si₃Ge wasn't compared, but its faces are mostly silicon, so its barriers are left null too where the cations are mostly Al or mostly Zr."}, "run_times": ["r²SCAN and HSE06 on the channel's crystal in our DFT code (8 atoms): 120 s on 16 vCPUs (Intel Xeon).", "melt, quench and vibrations of the glass with PET-MAD, 6 runs (125 atoms): 1,840 to 2,189 s each on 4 vCPUs (Intel Xeon).", "r²SCAN relaxation of the glass in our DFT code, 6 runs (125 atoms): 111 to 282 s each on 16 vCPUs (AMD EPYC, Intel Xeon).", "levels of the glass in our DFT code, once with HSE06 and twice with dielectric-dependent PBE0, 6 runs (125 atoms): 141 to 354 s each on 16 vCPUs (AMD EPYC, Intel Xeon).", "melt and quench of the insulator on the channel with PET-MAD, 10 runs (244 atoms): 630 to 5,012 s each on 16 vCPUs (AMD EPYC, Intel Xeon).", "r²SCAN relaxation of the stack in our DFT code, 10 runs (244 atoms): 83 to 312 s each on 16 vCPUs (AMD EPYC, Intel Xeon)."]}